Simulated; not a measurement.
{"film": "amorphous Si₂N₂O", "guest": "Ca", "charge": "0", "method": "Plane-wave PAW DFT in our DFT code, at Γ, in fixed periodic cells with one added atom of the guest. Many starts were proposed by a learned potential, and r²SCAN found every structure here, with a cutoff of 330 eV, coarse grids and a held total spin. Energies are single points at those structures, with a free spin and the program's search for lower electronic states, in r²SCAN, r²SCAN+rVV10 and PBEsol at 570 eV, and in HSE06 and DD-PBE0 at 510 eV. (The cutoffs are smooth, and the program's warnings quote their upper ends, 10% higher.) Another method may prefer another site, spin or path than r²SCAN's. DD-PBE0 is PBE0 with 1/ε∞ of exact exchange, here 0.3. A full shell with a wide gap was tested for a magnetic state only in r²SCAN. There is no spin–orbit coupling, and no thermal or zero-point term. A cell's highest filled and lowest empty Kohn–Sham levels are given where they lie at the guest, shifted for its images, which can put them outside the gap.", "cells": "The film is modelled by 6 periodic cells, with no surface, which were chosen from 32 for a low energy, a wide gap and few dangling bonds. First the learned potential PET-MAD-S 1.6 quenched 1 from the melt at a median rate of about 60 K/ps, with springs to keep hot anions from pairing; learned NEP potentials quenched 5 from the melt at a median rate of about 4 K/ps and a chosen density, with springs against gas molecules, and the learned PET-MAD-S 1.6 annealed those. r²SCAN, in an earlier build of our DFT code, then aged each by keeping whichever of over 100 local disturbances lowered it, and r²SCAN+rVV10 relaxed it to zero stress. This record uses 3 of them.", "check_against_measurements": "This film and charge haven't been checked. In the method's main check, which it missed, singly charged ions' barriers in SiO₂ and As₂Se₃ were about a quarter too low. Six looser comparisons were from 56% too low to 31% too high, and four disputed or doubtful measurements were missed by factors of 2 to 9.", "known_errors": "Cells' barriers scatter by a median 21% of their mean. A missed chain leaves a barrier too high, and a missed site too low. Searched twice as hard from another seed, 11 barriers under 2.8 eV moved by a mean of 7% (37% at worst). Higher ones are usually too high: 11 moved by a mean of 12% (39% at worst), mostly downwards. The RPA, at r²SCAN's structures, differed from 113 full shells' barriers by a mean of 4%, and VASP's r²SCAN from 14 barriers by 1%. In cells four times as large, 9 barriers at charge +1 moved by a mean of 1.4%, and 3 other saddles weren't found again. Real films have rarer and deeper traps, and other defects, than a few small cells do.", "film_alone": {"atoms_in_a_cell": {"N": 44, "O": 22, "Si": 44}, "density_g_per_cm3": 2.84, "r²SCAN_permittivity_at_Γ_as_a_median_of_three_cells": {"static": 6.3, "optical": 3.3}, "gap_at_Γ_eV": {"r²SCAN": 3.74, "r²SCAN+rVV10": 3.68, "PBEsol": 3.19, "HSE06": 4.68, "DD-PBE0": 5.89}, "flaws_summed_over_these_cells": {"O with 3 bonds": 1, "Si with 5 bonds": 1, "N with 4 bonds": 1, "N with 2 bonds": 1}}, "definitions": "A cell's barrier is the highest top on the lowest chain of hops found that takes the guest from its lowest site to a site at least 10 Å away, and counts from the lowest site. The search, in r²SCAN, pulled the guest from the low sites in many directions, ran elastic bands between some of them, converged the saddles that mattered, and relaxed to both sides of each. The other methods were run only at the first site and r²SCAN's one or two highest tops, so they can miss their own highest. It's that atom's own barrier, with no field and no other defect. The charge is the whole cell's, and the barrier has no correction for its images. The film's strain energy is that of its atoms as they stand, with the guest taken away, over the untouched film. Its lasting change compares the last site with the first, each emptied and relaxed. Two of the film's atoms count as bonded up to 0.33 Å over their covalent radii's sum, unless both are Si, Ge, B or P and they share two or more N, O or C neighbours. A bond is listed as broken or made only if their distance also changes by over 0.5 Å, and a metal's contacts with metals, Si or Ge aren't listed.", "this_charge's_mean_energy_over_the_stablest_at_mid-gap_eV": {"r²SCAN": 0.0, "HSE06": 0.0}, "methods_spread_percent_of_r²SCAN's": 11, "methods_agree_on_the_cells'_order": true, "by_cell": {"cell 1": {"search": "3 paths that a learned potential proposed, 413 pulls (54 of them drawing together atoms of the film that had lost a bond) and 18 bands met 61 sites and 22 converged saddles, in 10,886 force calls, of which the last 7,384 gained little or nothing.", "r²SCAN": {"lowest_site": {"film's_bonds_changed": {"broken": {"Si–N": 1}, "made": {"Si–Si": 1}}, "neighbours_Å": "O 2.30, N 2.35, O 2.47, N 2.91, O 2.91, N 2.93, N 2.95, Si 3.12", "guest's_Bader_charge_e": 1.62, "cell's_moment_μB": 0, "film's_strain_energy_eV": 5.71, "atoms_within_3.6_Å_of_the_guest_xyz": "O 1.63 -1.47 0.69; N 0.28 0.82 2.19; O 0.70 2.34 -0.39; N -1.16 -2.08 -1.68; O 1.51 -1.67 -1.84; N -0.71 0.33 -2.82; N -2.19 -1.69 1.02; Si -2.02 -0.65 -2.28; N -2.94 0.05 -1.04; Si -3.21 -0.34 0.64; Si 2.33 -2.34 -0.58; N -2.79 0.93 1.70; Si 0.46 2.50 2.26; Si -1.88 -2.84 -0.25; Si 2.58 -1.00 2.05; Si 0.11 -0.28 3.44; Si -0.52 3.46 -0.31; N -0.99 3.15 1.30; Si -0.45 2.00 -2.90; O 1.21 2.00 -2.72"}, "highest_top": {"distance_from_the_lowest_site_Å": 9.9, "film's_bonds_changed_since_then": {"broken": {"Si–N": 2, "Si–Si": 1}, "made": {"Si–N": 1, "Si–Si": 1}}, "neighbours_Å": "N 2.19, O 2.30, N 2.32, N 2.37, N 2.59, N 2.66", "cell's_moment_μB": 0, "highest_filled_level": {"over_the_film's_valence_edge_eV": 0.67, "share_on_the_guest": 0.03}, "film's_strain_energy_eV": 6.34, "atoms_within_3.6_Å_of_the_guest_xyz": "N -0.53 1.11 -1.82; O -1.07 -1.22 1.63; N -1.65 -1.19 -1.11; N 1.95 1.30 -0.33; N 0.89 0.87 2.27; Si 0.41 -0.93 2.41; N 1.33 -1.91 1.29; Si 1.02 1.63 -1.90; Si -1.74 -2.12 0.24; Si -1.94 0.20 -1.96; Si 2.04 1.88 1.31; N 2.72 -1.41 -1.06; Si 3.04 0.29 -1.27; O -0.13 3.41 0.18; Si 2.85 -1.80 0.59; N -0.66 -3.43 -0.03; O 2.22 0.75 -2.64"}, "hops": [{"top_eV": 1.47, "neighbours_at_the_top_Å": "O 2.21, O 2.39, O 2.42, O 2.57, N 2.70, O 2.95", "next_site_eV": 0.64, "neighbours_there_Å": "O 2.25, O 2.33, O 2.37, N 2.54, N 2.62, N 2.93", "guest_moves_Å": 4.0, "film's_largest_move_Å": 0.2}, {"top_eV": 0.8, "neighbours_at_the_top_Å": "O 2.25, O 2.33, N 2.58, O 2.69, N 2.80, N 2.94", "next_site_eV": 0.45, "neighbours_there_Å": "O 2.35, O 2.41, O 2.53, N 2.61, N 2.75, N 2.77, N 2.78", "guest_moves_Å": 2.8, "film's_largest_move_Å": 0.1, "lesser_sites_passed": 2}, {"top_eV": 2.24, "neighbours_at_the_top_Å": "O 2.13, O 2.29, N 2.40, N 2.59, N 2.69, N 2.90, N 3.00", "next_site_eV": 1.39, "neighbours_there_Å": "O 2.23, N 2.36, O 2.42, N 2.48, N 2.59, O 2.62, N 3.07", "guest_moves_Å": 3.3, "film's_largest_move_Å": 0.2}, {"top_eV": 2.6, "neighbours_at_the_top_Å": "O 2.30, N 2.31, N 2.39, O 2.41, N 2.48, O 2.80", "next_site_eV": 0.92, "neighbours_there_Å": "N 2.28, O 2.29, N 2.40, O 2.47, N 2.48, O 2.84, N 2.98", "guest_moves_Å": 0.4, "film's_largest_move_Å": 1.1}, {"top_eV": 1.24, "neighbours_at_the_top_Å": "O 2.31, N 2.34, N 2.42, O 2.44, N 2.50, O 2.84, N 2.93", "next_site_eV": 1.09, "neighbours_there_Å": "O 2.37, O 2.43, N 2.49, N 2.52, N 2.52, N 2.53, N 2.92", "guest_moves_Å": 0.3, "film's_largest_move_Å": 1.2}, {"top_eV": 2.83, "neighbours_at_the_top_Å": "N 2.19, O 2.30, N 2.32, N 2.37, N 2.59, N 2.66", "next_site_eV": 1.61, "neighbours_there_Å": "N 2.24, N 2.34, N 2.44, N 2.45, N 2.55, N 2.62, O 2.78, O 2.88, N 2.89", "guest_moves_Å": 3.0, "film's_largest_move_Å": 0.9}], "film's_bonds_changed_at_the_end": {"broken": {"Si–N": 2, "Si–Si": 1}, "made": {"Si–N": 1, "Si–Si": 1}}, "lasting_change_in_the_film_eV": 0.0}}, "cell 2": {"search": "11 paths that a learned potential proposed, 365 pulls (96 of them drawing together atoms of the film that had lost a bond) and 10 bands met 120 sites and 57 converged saddles, in 16,304 force calls, of which the last 7,513 gained little or nothing.", "r²SCAN": {"lowest_site": {"film's_bonds_changed": {"broken": {"Si–N": 1, "Si–O": 3}, "made": {"Si–N": 1, "Si–Si": 1}}, "neighbours_Å": "O 2.17, O 2.25, N 2.35, N 2.76, N 2.95, O 2.99", "cell's_moment_μB": 0, "film's_strain_energy_eV": 6.06, "atoms_within_3.6_Å_of_the_guest_xyz": "O -0.37 -1.46 1.56; O -0.26 -0.23 -2.23; N 1.77 -1.46 -0.49; N -1.39 2.37 -0.22; N 2.16 1.12 -1.66; O 1.83 2.25 0.71; Si 2.55 -0.61 -1.64; N -2.98 0.00 -1.03; N -0.01 2.30 2.44; O 2.50 -0.92 2.05; Si -2.92 1.66 -0.69; Si 0.29 -1.36 -3.16; Si 2.84 -1.85 0.74; Si -1.19 3.00 1.39"}, "highest_top": {"distance_from_the_lowest_site_Å": 6.3, "film's_bonds_changed_since_then": {"broken": {"Si–N": 2, "Si–Si": 1}, "made": {"Si–N": 1, "Si–O": 3}}, "neighbours_Å": "O 2.23, O 2.35, N 2.46, O 2.48, N 2.52, Si 2.63, O 2.86", "guest's_Bader_charge_e": 1.48, "cell's_moment_μB": 0, "highest_filled_level": {"over_the_film's_valence_edge_eV": 1.48, "share_on_the_guest": 0.11}, "film's_strain_energy_eV": 4.64, "atoms_within_3.6_Å_of_the_guest_xyz": "O -0.92 1.13 1.69; O -0.27 -1.74 -1.56; N -0.65 0.99 -2.15; O -0.44 -1.28 2.08; N 1.96 -1.44 0.65; Si 2.51 0.14 -0.78; O 0.92 2.66 0.52; Si -1.03 -0.69 -2.60; Si 0.87 -2.24 1.62; Si -1.19 -0.04 2.85; Si -0.26 2.65 1.62; Si -2.38 1.23 -1.87; Si -0.89 -3.07 -0.82; N -2.59 -0.49 -1.98; N -0.06 -3.36 0.65; Si 0.78 1.61 -3.05; N -3.10 1.70 -0.38"}, "hops": [{"top_eV": 4.04, "neighbours_at_the_top_Å": "O 2.19, O 2.29, N 2.53, O 2.60, N 2.82, N 2.91, N 2.96", "next_site_eV": 0.81, "neighbours_there_Å": "O 2.29, O 2.31, N 2.50, N 2.63, N 2.63", "guest_moves_Å": 0.9, "film's_largest_move_Å": 1.4, "lesser_sites_passed": 1}, {"top_eV": 3.63, "neighbours_at_the_top_Å": "O 2.31, N 2.48, N 2.63, O 2.64, N 2.85, O 2.85", "next_site_eV": 3.38, "neighbours_there_Å": "N 2.23, O 2.41, O 2.45, O 2.50, N 2.69, O 2.71, Si 2.73", "guest_moves_Å": 3.9, "film's_largest_move_Å": 1.2}, {"top_eV": 3.67, "neighbours_at_the_top_Å": "N 2.23, O 2.28, O 2.44, O 2.49, Si 2.56, N 2.78", "next_site_eV": 3.02, "neighbours_there_Å": "O 2.27, N 2.36, O 2.41, N 2.52, O 2.53, Si 2.68, O 2.90", "guest_moves_Å": 1.9, "film's_largest_move_Å": 0.2}, {"top_eV": 4.16, "neighbours_at_the_top_Å": "O 2.23, O 2.35, N 2.46, O 2.48, N 2.52, Si 2.63, O 2.86", "next_site_eV": 2.89, "neighbours_there_Å": "O 2.23, O 2.35, N 2.49, Si 2.67, O 2.70, N 2.71, O 2.77", "guest_moves_Å": 0.4, "film's_largest_move_Å": 1.3}, {"top_eV": 3.75, "neighbours_at_the_top_Å": "O 2.25, N 2.35, N 2.35, N 2.49, Si 2.77", "next_site_eV": 2.03, "neighbours_there_Å": "O 2.47, N 2.58, N 2.60, O 2.75, N 2.88, Si 2.89, N 3.04", "guest_moves_Å": 4.0, "film's_largest_move_Å": 0.4, "lesser_sites_passed": 2}, {"top_eV": 3.68, "neighbours_at_the_top_Å": "O 2.21, N 2.35, O 2.42, N 2.51, N 2.75", "next_site_eV": 2.27, "neighbours_there_Å": "O 2.33, O 2.34, O 2.38, O 2.41, N 2.60, N 2.72", "guest_moves_Å": 4.9, "film's_largest_move_Å": 0.2, "lesser_sites_passed": 1}], "film's_bonds_changed_at_the_end": {"broken": {"Si–N": 3, "Si–Si": 1}, "made": {"Si–N": 2, "Si–O": 3}}, "lasting_change_in_the_film_eV": 1.84}}, "cell 3": {"search": "9 paths that a learned potential proposed, 1032 pulls (285 of them drawing together atoms of the film that had lost a bond) and 20 bands met 196 sites and 77 converged saddles, in 26,899 force calls, of which the last 7,313 gained little or nothing.", "r²SCAN": {"lowest_site": {"film's_bonds_changed": {"broken": {"Si–N": 5, "Si–O": 1}, "made": {"Si–N": 3, "Si–O": 1, "Si–Si": 1}}, "neighbours_Å": "N 2.32, N 2.35, N 2.37, N 2.46, N 2.57", "guest's_Bader_charge_e": 1.55, "cell's_moment_μB": 0, "highest_filled_level": {"over_the_film's_valence_edge_eV": -0.69, "share_on_the_guest": 0.01}, "film's_strain_energy_eV": 5.08, "atoms_within_3.6_Å_of_the_guest_xyz": "N 1.25 1.95 -0.17; N 1.48 -0.99 -1.55; N -0.99 1.01 -1.90; N -0.60 0.84 2.24; N -2.52 0.45 0.22; Si -2.12 1.72 -0.95; Si -2.26 0.78 1.90; N 0.85 -1.64 2.53; Si 1.03 0.11 -3.02; Si 0.34 3.27 0.27; Si 3.08 -0.93 -0.78; Si 0.27 -0.24 3.35; N -1.38 3.08 -0.06; Si 2.88 1.88 0.16; Si 1.89 -2.61 1.54; N 3.13 -1.48 0.93"}, "highest_top": {"distance_from_the_lowest_site_Å": 3.3, "film's_bonds_changed_since_then": {"broken": {"Si–N": 1}, "made": {"Si–N": 2}}, "neighbours_Å": "O 2.07, N 2.25, N 2.25, N 2.30, Si 2.53, O 2.80, N 2.84", "guest's_Bader_charge_e": 1.5, "cell's_moment_μB": 0, "film's_strain_energy_eV": 6.24, "atoms_within_3.6_Å_of_the_guest_xyz": "O 1.13 1.58 -0.71; N -1.46 -1.69 0.30; N 0.86 -1.50 -1.44; N -1.17 1.06 1.67; Si -2.21 -0.27 1.20; Si 2.20 1.54 0.59; O -0.22 -0.80 2.67; N 2.81 -0.12 0.41; Si -0.47 -2.69 -0.82; N -2.84 0.79 -0.01; Si 2.49 -1.46 -0.69; N 1.59 1.50 2.23; Si 0.73 1.95 -2.35; Si 0.05 0.94 2.99; Si -2.15 2.21 0.79; N -0.89 1.89 -2.50; Si 0.76 -0.91 -3.20"}, "hops": [{"top_eV": 1.14, "top_is": "the highest point of a pull or a band, as no saddle converged", "neighbours_at_the_top_Å": "N 2.27, N 2.40, N 2.40, N 2.52, N 2.55, O 2.82", "next_site_eV": 0.16, "neighbours_there_Å": "N 2.31, N 2.37, N 2.38, N 2.59, N 2.61, N 2.90", "guest_moves_Å": 0.3, "film's_largest_move_Å": 0.5}, {"top_eV": 3.72, "neighbours_at_the_top_Å": "O 2.07, N 2.25, N 2.25, N 2.30, Si 2.53, O 2.80, N 2.84", "next_site_eV": 0.44, "neighbours_there_Å": "O 2.28, O 2.30, O 2.41, O 2.43, N 2.51, N 2.56, N 2.95", "guest_moves_Å": 8.6, "film's_largest_move_Å": 0.3, "lesser_sites_passed": 3}, {"top_eV": 1.78, "neighbours_at_the_top_Å": "O 2.28, O 2.29, O 2.31, O 2.46, N 2.55, N 2.64, N 2.83", "next_site_eV": 1.16, "neighbours_there_Å": "O 2.25, O 2.29, O 2.32, O 2.49, N 2.56, N 2.69, N 2.78, N 3.04", "guest_moves_Å": 0.1, "film's_largest_move_Å": 1.2}, {"top_eV": 3.0, "neighbours_at_the_top_Å": "O 2.20, O 2.29, O 2.30, O 2.53, N 2.55, N 2.73, N 2.76, N 3.00", "next_site_eV": 1.05, "neighbours_there_Å": "O 2.23, O 2.29, O 2.30, O 2.51, N 2.56, N 2.62, N 2.82", "guest_moves_Å": 0.1, "film's_largest_move_Å": 1.6}, {"top_eV": 2.57, "neighbours_at_the_top_Å": "O 2.23, O 2.26, O 2.27, O 2.54, N 2.62, N 2.64, N 2.74, N 3.05", "next_site_eV": 1.66, "neighbours_there_Å": "O 2.22, O 2.24, O 2.28, O 2.55, N 2.61, N 2.64, N 2.76, N 3.00", "guest_moves_Å": 0.1, "film's_largest_move_Å": 1.9}, {"top_eV": 3.64, "neighbours_at_the_top_Å": "N 2.13, N 2.25, N 2.38, O 2.43, O 2.54, N 2.91", "next_site_eV": 3.04, "neighbours_there_Å": "N 2.19, N 2.21, N 2.48, O 2.54, N 2.67, N 2.69, N 2.72, Si 2.81, N 3.01", "guest_moves_Å": 5.1, "film's_largest_move_Å": 0.3, "lesser_sites_passed": 1}], "film's_bonds_changed_at_the_end": {"broken": {"Si–N": 3}, "made": {"Si–N": 5, "Si–Si": 1}}, "lasting_change_in_the_film_eV": -0.68}}}, "doubts": ["Some of these results are doubtful; see the notes after them."], "notes_on_the_results": {"doubts": ["At the lowest site in cell 2, the guest binds to or undoes a flaw of the cell's own (O with 3 bonds, Si with 5 bonds), which may hold some of the charge, and may be rarer in a real film.", "In cell 2 the guest leaves the film damaged, so a lower way probably exists, which may be a collective one.", "In the single step over the highest top in cell 2, one of the film's atoms moves 1.3 Å, and the guest only 0.4 Å. That may be what frees the guest, or a lower chain may avoid it.", "At the lowest site in cell 3, the guest binds to or undoes a flaw of the cell's own (N with 2 bonds, N with 4 bonds), which may hold some of the charge, and may be rarer in a real film."]}, "run_times": ["further relaxations at one charge, in r²SCAN at the searches' cutoff, in our DFT code, 3 runs (111 atoms): 761 to 1,121 s each on 8 vCPUs (AMD EPYC 9755).", "a stretch of the search for hops, in r²SCAN at the searches' cutoff, in our DFT code, 11 runs (111 atoms): 2,122 to 7,679 s each on 16 vCPUs (AMD EPYC, Intel Xeon).", "searches for saddles and their ends with a learned potential, and not DFT, 6 runs (111 atoms): 260 to 399 s each on one shared H100.", "saddles from proposed paths, in r²SCAN at the searches' cutoff, in our DFT code, 3 runs (111 atoms): 1,292 to 14,653 s each on 8 vCPUs (AMD EPYC, Intel Xeon).", "bands that could complete a lower chain, in r²SCAN at the searches' cutoff, in our DFT code, 3 runs (111 atoms): 16 to 77 s each on one H100.", "single points in r²SCAN, with the search for lower states, in our DFT code, 11 runs (110 to 111 atoms): 110 to 1,098 s each on 8 vCPUs (AMD EPYC, AMD EPYC 9755, Intel Xeon).", "single points in r²SCAN, then r²SCAN+rVV10, then PBEsol, with the search for lower states, in our DFT code, 8 runs (111 atoms): 61 to 540 s each on 8 vCPUs (AMD EPYC, Intel Xeon).", "single points in HSE06, then DD-PBE0, with the search for lower states, in our DFT code, 8 runs (111 atoms): 14 to 28 s each on one H100.", "relaxations of the film with the guest taken out, in r²SCAN at the searches' cutoff, in our DFT code, 3 runs (110 atoms): 276 to 371 s each on 4 vCPUs (AMD EPYC 9755, Intel Xeon)."]}